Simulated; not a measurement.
{"material": "TiAl on c-BN(110)", "family": "contacts to nitride semiconductors", "design": {"semiconductor": "c-BN", "face": "(110)", "contact": "TiAl"}, "name": "TiAl on c-BN(110)", "semiconductor": "c-BN", "semiconductor_face": "(110)", "contact": "TiAl", "contact_structure": "L1₀", "contact_space_group": "P4/mmm", "spin": "none, so any magnetic order is left out", "terminating_element": null, "segregated_element": null, "method": "Periodic cells of alternating semiconductor and contact, each with two interfaces and its own orientation of the contact, which takes the strain. The learned potential PET-MAD chose each cell's endings and arrangement. Our DFT code then relaxed all but the semiconductor's middle in r²SCAN (PAW, 480 eV). A barrier joins r²SCAN's Fermi level to the bulk's HSE06 band edges through the electrostatic potential in that middle, with spin–orbit coupling in the valence edge. It and the interface energy are means of the cell's two interfaces. The interface energy is against the bulk semiconductor and the strained contact, whose strain energy is the learned potential's, at the chemical potentials given, which are in the middle of any range that is left free, and against the pure element for any added atoms. That with no reservoir has each cell at the potentials that favour it least, of those that the two crystals allow. A relaxation has settled once its forces are under 0.12 eV/Å and the next step promises under 0.03 eV, or once they are under 0.35 eV/Å and two steps have gained under 0.03 eV.", "check_against_measurements": {"summary": "This method failed its comparison with measurements on such contacts. Against published electron barriers of 13 contacts on GaN and AlN, it was 1.16 eV off (root mean square), though studies of n-type and p-type layers differ by more than that among themselves. Within one study, the difference between two contacts was 1.00 eV off, which is worse than the 0.42 eV of predicting none. AlGaN₂, BN, most compounds and interface energies are unchecked. That comparison came before the search was made to favour stoichiometric faces, and a rerun of most of its cases was still worse than predicting none. The calculated gaps of GaN and AlN are 3.15 and 5.61 eV, against a measured 3.43 (Liu et al., MRS Proceedings) and 6.02 (Physical Review B 82, 075208, 2010). So these values are this method's, and aren't known to be a real contact's.", "properties": {}}, "notes": ["every interface is clean and at 0 K; the search lets the outer 3 to 4 Å of each crystal mix, which for a reactive metal can take up most or all of the contact, as that may be only 11 Å thick", "the search is short and can miss the lowest arrangement, and the barriers have no image lowering or band bending", "the k-mesh is shifted to leave out the zone's centre, so states at a band's very edge aren't sampled; a negative barrier means that the Fermi level lies in the band, and its size is rough", "VASP supplied the band edges' small steps from the k-mesh to the true extrema, and the spin–orbit shift", "in choosing the cells, any more or less N than a stoichiometric face has was priced at whichever end of the semiconductor's range of chemical potentials favours it least"], "electron_barrier_eV": 3.24, "hole_barrier_eV": 2.54, "hse06_band_gap_eV": 5.78, "interface_energy_J_per_m2": 2.82, "interface_energy_with_no_reservoir_J_per_m2": 3.05, "values_are": "means over the cells", "cells_without_a_result": 0, "barrier_standard_error_eV": 0.19, "barrier_standard_error_is": "from the 0.27 eV by which such a contact's cells usually scatter", "chemical_potentials_against_the_elements_eV": {"B": -1.32, "N": -1.32, "Ti": -0.45, "Al": -0.45}, "cells": [{"contact_face": "(001)", "contact_strains_percent": [1.6, -4.2], "area_angstrom2": 46.2, "formula": "Al18B80N80Ti24", "electron_barrier_eV": 3.15, "hole_barrier_eV": 2.63, "interface_energy_J_per_m2": 2.86, "k_mesh": [4, 4, 1], "largest_force_eV_per_angstrom": 0.274, "relaxation_settled": true, "thickest_mixed_layer_angstrom": 0.0, "contact_atoms": 42, "contact_atoms_over_3.6_angstrom_from_the_semiconductors": 30, "structure_from_the_learned_potential": {"lattice_angstrom": [[-5.11, 3.613, 0.0], [-2.555, -7.227, 0.0], [-0.004, 3.009, 35.543]], "species": ["Al", "Al", "Al", "Al", "Al", "Al", "Ti", "Ti", "Ti", "Ti", "Ti", "Ti", "N", "N", "N", "B", "B", "B", "N", "B", "B", "N", "B", "N", "B", "B", "B", "N", "N", "N", "N", "B", "N", "N", "N", "N", "B", "B", "B", "B", "B", "N", "B", "B", "B", "N", "B", "N", "N", "B", "N", "N", "B", "N", "B", "B", "B", "N", "N", "B", "N", "N", "N", "N", "N", "N", "N", "B", "B", "B", "B", "B", "N", "N", "N", "N", "N", "B", "B", "B", "B", "B", "N", "N", "N", "N", "N", "B", "B", "B", "B", "B", "N", "N", "N", "N", "N", "B", "B", "B", "B", "B", "N", "N", "N", "N", "N", "B", "B", "B", "B", "B", "N", "N", "N", "N", "N", "B", "B", "B", "B", "B", "N", "N", "N", "B", "B", "N", "N", "B", "B", "B", "N", "N", "B", "N", "N", "N", "B", "B", "B", "B", "N", "B", "B", "B", "N", "B", "B", "N", "N", "N", "B", "N", "N", "N", "N", "B", "B", "B", "B", "N", "N", "B", "B", "N", "B", "B", "B", "N", "N", "N", "Ti", "Ti", "Ti", "Ti", "Ti", "Ti", "Al", "Al", "Al", "Al", "Al", "Al", "Ti", "Ti", "Ti", "Ti", "Ti", "Ti", "Al", "Al", "Al", "Al", "Al", "Al", "Ti", "Ti", "Ti", "Ti", "Ti", "Ti"], "cartesian_positions_angstrom": [[-2.572, -3.244, -13.654], [-5.131, 1.604, -13.649], [-6.363, -2.037, -13.607], [-5.126, -4.436, -13.567], [-3.911, -0.793, -13.569], [-1.287, 0.377, -13.562], [-2.404, -1.63, -11.494], [-2.758, -4.905, -11.469], [-5.383, 0.146, -11.355], [-4.894, 3.108, -11.336], [-2.661, 1.168, -11.333], [-5.001, -2.763, -11.287], [-5.122, -0.984, -9.624], [-5.116, -4.53, -9.605], [-2.538, -0.897, -9.591], [-3.8, -1.762, -9.537], [-6.421, -1.797, -9.524], [-1.222, -1.746, -9.531], [-2.572, -4.571, -9.521], [-3.866, 1.871, -9.491], [-3.849, -5.386, -9.484], [-5.097, 2.727, -9.436], [-2.554, -0.01, -8.308], [-1.265, -2.746, -8.308], [-2.55, -3.619, -8.308], [-5.1, -3.618, -8.306], [-5.105, -0.024, -8.302], [-3.838, 0.867, -8.296], [-3.814, -2.73, -8.303], [-6.379, -2.731, -8.28], [-1.291, 0.885, -8.269], [-2.553, -7.217, -8.241], [-5.111, -4.524, -7.026], [-2.548, -0.925, -7.03], [-5.105, -0.924, -7.031], [-2.558, -4.528, -7.016], [-1.271, -1.821, -7.006], [-3.822, -1.822, -7.017], [-3.835, 1.798, -7.0], [-3.839, -5.428, -6.996], [-6.388, -1.816, -7.002], [-5.114, 2.697, -6.987], [-5.118, -3.613, -5.735], [-2.557, -0.011, -5.737], [-5.11, -0.004, -5.74], [-1.281, -2.719, -5.745], [-2.556, -3.621, -5.735], [-3.836, -2.715, -5.748], [-3.832, 0.895, -5.745], [-2.562, -7.234, -5.722], [-3.842, -6.328, -5.734], [-6.396, -2.716, -5.74], [-1.276, -1.81, -4.461], [-5.111, -4.514, -4.466], [-6.388, -1.806, -4.464], [-3.832, -1.806, -4.461], [-3.834, -5.42, -4.456], [-5.112, -0.901, -4.468], [-2.552, -0.908, -4.469], [-3.832, 1.806, -4.46], [-5.112, 2.71, -4.458], [-2.557, -4.515, -4.461], [-3.832, -2.71, -3.194], [-3.832, 0.903, -3.194], [-1.278, -2.71, -3.194], [-3.832, -6.323, -3.194], [-6.387, -2.71, -3.194], [-2.555, 0.0, -3.194], [-5.11, -3.613, -3.194], [0.0, 0.0, -3.194], [-2.555, -3.613, -3.194], [-5.11, 0.0, -3.194], [-2.555, -0.903, -1.916], [-5.11, -4.517, -1.916], [-5.11, 2.71, -1.916], [-2.555, -4.517, -1.916], [-5.11, -0.903, -1.916], [-3.832, -5.42, -1.916], [-3.832, -1.807, -1.916], [-6.387, -1.807, -1.916], [-1.278, -1.807, -1.916], [-3.832, 1.807, -1.916], [-3.832, -6.323, -0.639], [-3.832, -2.71, -0.639], [-6.387, -2.71, -0.639], [-1.278, -2.71, -0.639], [-3.832, 0.903, -0.639], [-2.555, -3.613, -0.639], [-2.555, 0.0, -0.639], [-5.11, 0.0, -0.639], [-2.555, -7.227, -0.639], [-5.11, -3.613, -0.639], [-2.555, -4.517, 0.639], [-2.555, -0.903, 0.639], [-5.11, -0.903, 0.639], [-5.11, 2.71, 0.639], [-5.11, -4.517, 0.639], [-1.278, -1.807, 0.639], [-3.832, -5.42, 0.639], [-3.832, 1.807, 0.639], [-6.387, -1.807, 0.639], [-3.832, -1.807, 0.639], [-1.278, -2.71, 1.916], [-3.832, -6.323, 1.916], [-3.832, 0.903, 1.916], [-6.387, -2.71, 1.916], [-3.832, -2.71, 1.916], [-2.555, -7.227, 1.916], [-2.555, -3.613, 1.916], [-5.11, -3.613, 1.916], [-5.11, 0.0, 1.916], [-2.555, 0.0, 1.916], [-5.11, 2.71, 3.194], [-2.555, -4.517, 3.194], [-5.11, -4.517, 3.194], [-5.11, -0.903, 3.194], [-2.555, -0.903, 3.194], [-6.387, -1.807, 3.194], [-1.278, -1.807, 3.194], [-3.832, -1.807, 3.194], [-3.832, 1.807, 3.194], [-3.832, -5.42, 3.194], [-3.833, -2.71, 4.458], [-3.838, -6.323, 4.468], [-1.278, -2.708, 4.468], [-5.111, 0.001, 4.456], [-2.562, 0.0, 4.461], [-3.837, 0.909, 4.466], [-6.388, -2.712, 4.468], [-5.108, -3.615, 4.46], [-2.553, -3.614, 4.461], [-2.557, -7.228, 4.464], [-5.115, -0.9, 5.736], [-2.559, -0.904, 5.74], [-3.837, -1.806, 5.717], [-2.554, -4.521, 5.746], [-5.115, -4.522, 5.745], [-5.114, 2.709, 5.752], [-1.282, -1.807, 5.74], [-3.833, -5.417, 5.736], [-3.836, 1.804, 5.74], [-6.386, -1.809, 5.737], [-3.843, -2.716, 6.984], [-5.12, 0.003, 6.998], [-2.563, -3.618, 7.002], [-2.552, -0.003, 7.006], [-3.834, 0.895, 7.018], [-5.11, -3.626, 7.01], [-7.666, -3.623, 7.021], [-1.287, -2.715, 7.031], [-3.831, -6.328, 7.028], [-6.389, -2.728, 7.026], [-3.836, -1.784, 8.235], [-5.128, -0.914, 8.266], [-2.551, -0.92, 8.28], [-2.559, -4.541, 8.303], [-5.099, 2.694, 8.306], [-3.828, -5.437, 8.305], [-1.275, -1.81, 8.313], [-3.828, 1.809, 8.311], [-6.387, -1.813, 8.309], [-5.096, -4.543, 8.314], [-3.819, -2.682, 9.433], [-5.121, 0.038, 9.484], [-2.59, -3.542, 9.499], [-3.847, 0.857, 9.526], [-2.588, 0.015, 9.525], [-5.057, -3.542, 9.534], [-7.631, -3.561, 9.54], [-6.37, -2.694, 9.598], [-1.283, -2.727, 9.608], [-1.289, 0.828, 9.626], [-1.165, -0.954, 11.285], [-3.612, -2.306, 11.338], [-6.486, -0.637, 11.332], [-4.101, -5.271, 11.357], [-4.03, 0.514, 11.469], [-6.236, -3.435, 11.499], [-2.636, -6.216, 13.571], [-5.122, -1.432, 13.563], [-1.293, -2.63, 13.567], [-2.531, -0.236, 13.608], [-3.852, -3.815, 13.647], [-3.854, 2.176, 13.655], [-5.799, -3.23, 15.669], [-4.468, -5.631, 15.702], [-0.681, -0.835, 15.7], [-4.471, 0.383, 15.668], [-3.227, -2.039, 15.695], [-1.925, -4.42, 15.699], [-5.128, -1.424, 17.768], [-3.859, -3.83, 17.775], [-2.577, -6.239, 17.773], [-3.852, 2.189, 17.767], [-2.58, -0.221, 17.778], [-1.298, -2.63, 17.772], [-5.757, -3.217, 19.85], [-4.525, -5.638, 19.872], [-0.634, -0.816, 19.835], [-4.513, 0.369, 19.852], [-3.198, -2.026, 19.874], [-1.949, -4.448, 19.845]]}, "structure_relaxed_in_r2scan": {"lattice_angstrom": [[-5.11, 3.613, 0.0], [-2.555, -7.227, 0.0], [-0.011, 2.995, 35.474]], "species": ["Al", "Al", "Al", "Al", "Al", "Al", "Ti", "Ti", "Ti", "Ti", "Ti", "Ti", "N", "N", "N", "B", "B", "B", "N", "B", "B", "N", "B", "N", "B", "B", "B", "N", "N", "N", "N", "B", "N", "N", "N", "N", "B", "B", "B", "B", "B", "N", "B", "B", "B", "N", "B", "N", "N", "B", "N", "N", "B", "N", "B", "B", "B", "N", "N", "B", "N", "N", "N", "N", "N", "N", "N", "B", "B", "B", "B", "B", "N", "N", "N", "N", "N", "B", "B", "B", "B", "B", "N", "N", "N", "N", "N", "B", "B", "B", "B", "B", "N", "N", "N", "N", "N", "B", "B", "B", "B", "B", "N", "N", "N", "N", "N", "B", "B", "B", "B", "B", "N", "N", "N", "N", "N", "B", "B", "B", "B", "B", "N", "N", "N", "B", "B", "N", "N", "B", "B", "B", "N", "N", "B", "N", "N", "N", "B", "B", "B", "B", "N", "B", "B", "B", "N", "B", "B", "N", "N", "N", "B", "N", "N", "N", "N", "B", "B", "B", "B", "N", "N", "B", "B", "N", "B", "B", "B", "N", "N", "N", "Ti", "Ti", "Ti", "Ti", "Ti", "Ti", "Al", "Al", "Al", "Al", "Al", "Al", "Ti", "Ti", "Ti", "Ti", "Ti", "Ti", "Al", "Al", "Al", "Al", "Al", "Al", "Ti", "Ti", "Ti", "Ti", "Ti", "Ti"], "cartesian_positions_angstrom": [[-2.577, -3.21, -13.68], [-5.16, 1.632, -13.666], [-6.382, -2.009, -13.607], [-5.12, -4.408, -13.54], [-3.899, -0.777, -13.58], [-1.291, 0.413, -13.57], [-2.344, -1.61, -11.547], [-2.724, -4.793, -11.472], [-5.366, 0.165, -11.396], [-4.873, 3.097, -11.357], [-2.624, 1.174, -11.296], [-5.053, -2.707, -11.28], [-5.114, -0.995, -9.632], [-5.12, -4.549, -9.611], [-2.536, -0.887, -9.617], [-3.788, -1.752, -9.562], [-6.42, -1.799, -9.518], [-1.223, -1.745, -9.55], [-2.552, -4.553, -9.519], [-3.882, 1.885, -9.49], [-3.827, -5.368, -9.491], [-5.106, 2.741, -9.439], [-2.548, 0.001, -8.331], [-1.266, -2.736, -8.324], [-2.55, -3.61, -8.314], [-5.117, -3.616, -8.318], [-5.113, -0.024, -8.317], [-3.845, 0.876, -8.314], [-3.826, -2.723, -8.328], [-6.389, -2.727, -8.281], [-1.282, 0.898, -8.284], [-2.557, -7.201, -8.255], [-5.116, -4.521, -7.032], [-2.555, -0.913, -7.04], [-5.113, -0.91, -7.031], [-2.554, -4.521, -7.015], [-1.272, -1.816, -7.023], [-3.834, -1.814, -7.032], [-3.839, 1.804, -7.019], [-3.839, -5.418, -7.011], [-6.387, -1.811, -7.017], [-5.111, 2.708, -6.998], [-5.113, -3.62, -5.75], [-2.554, -0.006, -5.753], [-5.104, -0.006, -5.75], [-1.273, -2.722, -5.742], [-2.549, -3.625, -5.746], [-3.829, -2.723, -5.751], [-3.832, 0.901, -5.748], [-2.554, -7.235, -5.734], [-3.829, -6.331, -5.74], [-6.388, -2.716, -5.742], [-1.273, -1.805, -4.468], [-5.11, -4.518, -4.467], [-6.386, -1.81, -4.469], [-3.83, -1.81, -4.474], [-3.834, -5.422, -4.468], [-5.108, -0.906, -4.472], [-2.553, -0.905, -4.473], [-3.832, 1.806, -4.465], [-5.106, 2.712, -4.464], [-2.555, -4.521, -4.466], [-3.832, -2.71, -3.194], [-3.832, 0.903, -3.194], [-1.278, -2.71, -3.194], [-3.832, -6.323, -3.194], [-6.387, -2.71, -3.194], [-2.555, 0.0, -3.194], [-5.11, -3.613, -3.194], [0.0, 0.0, -3.194], [-2.555, -3.613, -3.194], [-5.11, 0.0, -3.194], [-2.555, -0.903, -1.916], [-5.11, -4.517, -1.916], [-5.11, 2.71, -1.916], [-2.555, -4.517, -1.916], [-5.11, -0.903, -1.916], [-3.832, -5.42, -1.916], [-3.832, -1.807, -1.916], [-6.387, -1.807, -1.916], [-1.278, -1.807, -1.916], [-3.832, 1.807, -1.916], [-3.832, -6.323, -0.639], [-3.832, -2.71, -0.639], [-6.387, -2.71, -0.639], [-1.278, -2.71, -0.639], [-3.832, 0.903, -0.639], [-2.555, -3.613, -0.639], [-2.555, 0.0, -0.639], [-5.11, 0.0, -0.639], [-2.555, -7.227, -0.639], [-5.11, -3.613, -0.639], [-2.555, -4.517, 0.639], [-2.555, -0.903, 0.639], [-5.11, -0.903, 0.639], [-5.11, 2.71, 0.639], [-5.11, -4.517, 0.639], [-1.278, -1.807, 0.639], [-3.832, -5.42, 0.639], [-3.832, 1.807, 0.639], [-6.387, -1.807, 0.639], [-3.832, -1.807, 0.639], [-1.278, -2.71, 1.916], [-3.832, -6.323, 1.916], [-3.832, 0.903, 1.916], [-6.387, -2.71, 1.916], [-3.832, -2.71, 1.916], [-2.555, -7.227, 1.916], [-2.555, -3.613, 1.916], [-5.11, -3.613, 1.916], [-5.11, 0.0, 1.916], [-2.555, 0.0, 1.916], [-5.11, 2.71, 3.194], [-2.555, -4.517, 3.194], [-5.11, -4.517, 3.194], [-5.11, -0.903, 3.194], [-2.555, -0.903, 3.194], [-6.387, -1.807, 3.194], [-1.278, -1.807, 3.194], [-3.832, -1.807, 3.194], [-3.832, 1.807, 3.194], [-3.832, -5.42, 3.194], [-3.835, -2.712, 4.461], [-3.84, -6.324, 4.471], [-1.283, -2.709, 4.467], [-5.117, 0.002, 4.466], [-2.561, -0.001, 4.467], [-3.838, 0.904, 4.468], [-6.392, -2.712, 4.474], [-5.113, -3.613, 4.469], [-2.557, -3.612, 4.467], [-2.562, -7.225, 4.471], [-5.113, -0.905, 5.74], [-2.561, -0.908, 5.738], [-3.838, -1.814, 5.731], [-2.556, -4.52, 5.747], [-5.113, -4.524, 5.747], [-5.112, 2.705, 5.75], [-1.284, -1.806, 5.742], [-3.833, -5.42, 5.746], [-3.835, 1.8, 5.749], [-6.388, -1.81, 5.751], [-3.84, -2.71, 6.995], [-5.12, 0.009, 7.009], [-2.566, -3.613, 7.015], [-2.559, -0.001, 7.012], [-3.835, 0.902, 7.017], [-5.111, -3.618, 7.025], [-7.668, -3.615, 7.031], [-1.286, -2.707, 7.025], [-3.84, -6.326, 7.028], [-6.39, -2.715, 7.037], [-3.846, -1.776, 8.253], [-5.13, -0.9, 8.282], [-2.565, -0.915, 8.281], [-2.578, -4.536, 8.315], [-5.109, 2.699, 8.324], [-3.844, -5.438, 8.315], [-1.291, -1.804, 8.313], [-3.835, 1.813, 8.314], [-6.395, -1.801, 8.326], [-5.109, -4.538, 8.324], [-3.844, -2.672, 9.441], [-5.122, 0.061, 9.49], [-2.62, -3.527, 9.487], [-3.845, 0.871, 9.519], [-2.603, 0.012, 9.518], [-5.066, -3.549, 9.551], [-7.636, -3.557, 9.559], [-6.382, -2.693, 9.613], [-1.305, -2.733, 9.611], [-1.297, 0.814, 9.63], [-1.237, -0.905, 11.27], [-3.609, -2.333, 11.361], [-6.469, -0.642, 11.288], [-4.105, -5.26, 11.4], [-4.011, 0.623, 11.471], [-6.193, -3.424, 11.548], [-2.634, -6.204, 13.582], [-5.139, -1.402, 13.568], [-1.299, -2.614, 13.536], [-2.563, -0.22, 13.605], [-3.893, -3.797, 13.669], [-3.87, 2.199, 13.682], [-5.833, -3.202, 15.658], [-4.476, -5.616, 15.68], [-0.712, -0.837, 15.697], [-4.482, 0.404, 15.669], [-3.253, -2.025, 15.688], [-1.936, -4.383, 15.687], [-5.143, -1.409, 17.737], [-3.878, -3.814, 17.734], [-2.599, -6.224, 17.734], [-3.87, 2.207, 17.734], [-2.6, -0.204, 17.745], [-1.316, -2.616, 17.739], [-5.764, -3.182, 19.801], [-4.554, -5.615, 19.815], [-0.641, -0.8, 19.779], [-4.544, 0.366, 19.786], [-3.205, -2.007, 19.809], [-1.976, -4.436, 19.78]]}}, {"contact_face": "(111)", "contact_strains_percent": [3.4, -3.6], "area_angstrom2": 55.4, "formula": "Al24B96N96Ti24", "electron_barrier_eV": 3.34, "hole_barrier_eV": 2.44, "interface_energy_J_per_m2": 2.77, "k_mesh": [6, 4, 1], "largest_force_eV_per_angstrom": 0.307, "relaxation_settled": true, "thickest_mixed_layer_angstrom": 0.0, "contact_atoms": 48, "contact_atoms_over_3.6_angstrom_from_the_semiconductors": 32, "structure_from_the_learned_potential": {"lattice_angstrom": [[5.11, 0.0, 0.0], [0.0, 10.84, 0.0], [-0.891, 0.009, 34.442]], "species": ["Al", "Al", "Al", "Al", "Ti", "Ti", "Ti", "Ti", "Ti", "Al", "Ti", "Ti", "Al", "Ti", "Al", "Al", "N", "N", "N", "B", "B", "B", "B", "N", "N", "B", "B", "N", "N", "N", "B", "B", "B", "B", "N", "N", "N", "N", "B", "B", "N", "N", "N", "B", "B", "N", "B", "N", "N", "B", "B", "B", "N", "B", "B", "B", "B", "N", "B", "N", "N", "N", "N", "B", "B", "B", "N", "B", "B", "B", "N", "B", "N", "N", "N", "N", "N", "N", "N", "N", "N", "N", "B", "B", "B", "B", "B", "B", "N", "N", "N", "N", "N", "N", "B", "B", "B", "B", "B", "B", "N", "N", "N", "N", "N", "N", "B", "B", "B", "B", "B", "B", "N", "N", "N", "N", "N", "N", "B", "B", "B", "B", "B", "B", "N", "N", "N", "N", "N", "N", "B", "B", "B", "B", "B", "B", "N", "N", "N", "N", "N", "N", "B", "B", "B", "B", "B", "B", "N", "N", "N", "B", "N", "N", "B", "N", "B", "B", "B", "B", "N", "B", "N", "N", "N", "N", "B", "B", "B", "B", "N", "B", "N", "B", "B", "B", "B", "N", "N", "B", "N", "B", "N", "N", "B", "N", "B", "N", "N", "N", "B", "B", "B", "B", "N", "N", "N", "B", "B", "N", "N", "B", "B", "B", "B", "N", "N", "N", "Al", "Al", "Ti", "Al", "Ti", "Ti", "Al", "Ti", "Ti", "Ti", "Ti", "Ti", "Al", "Al", "Al", "Al", "Al", "Al", "Al", "Al", "Ti", "Ti", "Ti", "Ti", "Al", "Al", "Al", "Al", "Ti", "Ti", "Ti", "Ti"], "cartesian_positions_angstrom": [[3.4, 7.841, -13.811], [3.407, 5.137, -13.803], [3.425, 10.575, -13.744], [3.437, 2.438, -13.719], [0.926, 1.067, -13.717], [0.809, 9.231, -13.745], [0.856, 3.78, -13.721], [0.799, 6.53, -13.713], [2.547, 9.137, -11.565], [5.082, 5.148, -11.519], [2.525, 3.862, -11.443], [2.535, 6.431, -11.44], [5.053, 2.402, -11.437], [2.53, 1.098, -11.367], [5.039, 10.613, -11.368], [-0.01, 7.903, -11.36], [2.553, 2.642, -9.605], [2.551, 9.918, -9.579], [0.01, 6.329, -9.553], [1.298, 5.476, -9.527], [3.84, 9.092, -9.528], [3.824, 5.49, -9.522], [1.269, 9.082, -9.525], [0.002, 9.94, -9.519], [5.106, 2.676, -9.514], [3.845, 1.835, -9.489], [1.261, 1.855, -9.465], [2.557, 6.322, -9.461], [1.284, 4.488, -8.314], [3.829, 4.486, -8.314], [2.553, -0.009, -8.299], [2.555, 3.607, -8.308], [5.112, 3.614, -8.304], [0.0, 7.232, -8.298], [3.831, 8.124, -8.296], [3.83, 0.874, -8.292], [1.269, 8.126, -8.294], [1.278, 0.876, -8.289], [5.113, -0.006, -8.278], [2.55, 7.252, -8.264], [2.557, 2.708, -7.036], [2.543, 9.932, -7.025], [-0.003, 6.318, -7.023], [3.824, 5.424, -7.009], [1.277, 5.417, -7.006], [5.111, 2.706, -7.015], [3.834, 1.801, -7.007], [-0.004, 9.937, -7.008], [2.546, 6.324, -7.001], [1.27, 9.031, -7.0], [1.28, 1.799, -7.001], [3.827, 9.041, -7.006], [3.834, 4.513, -5.747], [2.556, 3.614, -5.747], [-0.0, 3.612, -5.74], [2.56, -0.004, -5.741], [0.004, 7.226, -5.737], [1.274, 4.511, -5.74], [0.004, -0.003, -5.735], [3.837, 0.898, -5.743], [1.28, 0.895, -5.738], [3.837, 8.126, -5.747], [1.281, 8.126, -5.734], [2.56, 7.226, -5.731], [3.837, 9.026, -4.465], [3.834, 1.805, -4.468], [2.555, 2.707, -4.474], [1.282, 5.424, -4.463], [3.837, 5.42, -4.465], [1.279, 1.805, -4.466], [0.001, 2.708, -4.472], [1.279, 9.034, -4.459], [5.112, 6.319, -4.471], [2.56, 9.929, -4.471], [5.109, 9.933, -4.47], [2.56, 6.319, -4.468], [3.832, 4.517, -3.194], [3.832, 8.13, -3.194], [3.832, 0.903, -3.194], [1.278, 4.517, -3.194], [1.278, 8.13, -3.194], [1.278, 0.903, -3.194], [0.0, 7.227, -3.194], [0.0, 0.0, -3.194], [0.0, 3.613, -3.194], [2.555, 7.227, -3.194], [2.555, 0.0, -3.194], [2.555, 3.613, -3.194], [0.0, 6.323, -1.916], [0.0, 9.936, -1.916], [0.0, 2.71, -1.916], [2.555, 6.323, -1.916], [2.555, 9.936, -1.916], [2.555, 2.71, -1.916], [1.278, 9.033, -1.916], [1.278, 1.807, -1.916], [1.278, 5.42, -1.916], [3.832, 9.033, -1.916], [3.832, 1.807, -1.916], [3.832, 5.42, -1.916], [1.278, 8.13, -0.639], [1.278, 0.903, -0.639], [1.278, 4.517, -0.639], [3.832, 8.13, -0.639], [3.832, 0.903, -0.639], [3.832, 4.517, -0.639], [2.555, 0.0, -0.639], [2.555, 3.613, -0.639], [2.555, 7.227, -0.639], [5.11, 0.0, -0.639], [5.11, 3.613, -0.639], [5.11, 7.227, -0.639], [2.555, 9.936, 0.639], [2.555, 2.71, 0.639], [2.555, 6.323, 0.639], [0.0, 9.936, 0.639], [0.0, 2.71, 0.639], [0.0, 6.323, 0.639], [3.832, 1.807, 0.639], [3.832, 5.42, 0.639], [3.832, 9.033, 0.639], [1.278, 1.807, 0.639], [1.278, 5.42, 0.639], [1.278, 9.033, 0.639], [3.832, 0.903, 1.916], [3.832, 4.517, 1.916], [3.832, 8.13, 1.916], [1.278, 0.903, 1.916], [1.278, 4.517, 1.916], [1.278, 8.13, 1.916], [0.0, 3.613, 1.916], [0.0, 7.227, 1.916], [0.0, 0.0, 1.916], [2.555, 3.613, 1.916], [2.555, 7.227, 1.916], [2.555, 0.0, 1.916], [0.0, 2.71, 3.194], [0.0, 6.323, 3.194], [0.0, 9.936, 3.194], [2.555, 2.71, 3.194], [2.555, 6.323, 3.194], [2.555, 9.936, 3.194], [1.278, 5.42, 3.194], [1.278, 9.033, 3.194], [1.278, 1.807, 3.194], [3.832, 5.42, 3.194], [3.832, 9.033, 3.194], [3.832, 1.807, 3.194], [3.831, 0.899, 4.467], [3.832, 4.511, 4.473], [1.272, 0.896, 4.469], [2.553, 0.004, 4.464], [1.28, 8.124, 4.468], [1.275, 4.516, 4.47], [0.006, 7.219, 4.469], [3.84, 8.124, 4.47], [5.111, 3.612, 4.464], [2.553, 3.613, 4.461], [2.56, 7.221, 4.469], [-0.003, -0.002, 4.471], [5.109, 6.316, 5.741], [1.278, 5.419, 5.737], [2.555, 6.318, 5.746], [2.55, 2.707, 5.738], [2.548, 9.932, 5.743], [-0.009, 2.702, 5.737], [3.824, 1.801, 5.735], [3.833, 5.417, 5.744], [3.833, 9.035, 5.742], [1.275, 9.026, 5.741], [5.112, 9.93, 5.749], [1.274, 1.805, 5.736], [1.272, 4.514, 7.007], [0.003, 7.225, 6.998], [-0.005, 3.617, 7.001], [2.544, 3.611, 7.005], [2.556, 7.226, 7.004], [3.824, 0.896, 7.001], [1.279, 8.127, 7.019], [5.104, -0.0, 7.012], [3.82, 4.504, 7.02], [2.55, -0.003, 7.011], [3.833, 8.125, 7.024], [1.274, 0.9, 7.024], [3.832, 1.83, 8.263], [5.114, 6.298, 8.28], [1.278, 5.413, 8.277], [2.559, 6.294, 8.284], [-0.003, 2.706, 8.286], [2.549, 2.702, 8.298], [1.267, 1.816, 8.299], [3.841, 5.408, 8.296], [1.273, 9.035, 8.303], [3.832, 9.025, 8.298], [2.554, 9.908, 8.319], [5.103, 9.91, 8.318], [3.826, 0.908, 9.464], [0.018, 7.27, 9.462], [2.558, 7.254, 9.483], [1.29, 8.082, 9.499], [1.274, 4.519, 9.516], [2.564, 0.076, 9.523], [0.009, 3.662, 9.518], [2.552, 3.677, 9.527], [5.085, 0.067, 9.525], [1.266, 0.909, 9.552], [3.84, 4.503, 9.581], [3.84, 8.07, 9.604], [1.29, 2.486, 11.351], [1.344, 5.198, 11.357], [3.865, 6.517, 11.361], [1.332, 7.821, 11.43], [3.846, 1.012, 11.44], [3.862, 9.28, 11.44], [1.303, 10.568, 11.516], [3.847, 3.715, 11.56], [0.486, 1.117, 13.707], [0.475, 3.82, 13.74], [0.424, 9.203, 13.72], [0.351, 6.493, 13.717], [2.95, 7.863, 13.711], [2.963, 5.16, 13.736], [2.979, 10.561, 13.798], [2.99, 2.427, 13.81], [4.508, 7.865, 16.03], [4.534, 10.582, 16.052], [4.54, 2.442, 16.068], [4.515, 5.151, 16.046], [1.961, 9.215, 16.064], [1.98, 1.092, 16.089], [1.969, 3.8, 16.084], [1.954, 6.504, 16.035], [0.959, 7.863, 18.371], [0.982, 10.572, 18.392], [0.99, 2.447, 18.41], [0.964, 5.163, 18.385], [3.534, 9.22, 18.356], [3.549, 1.086, 18.403], [3.541, 3.796, 18.375], [3.521, 6.512, 18.35]]}, "structure_relaxed_in_r2scan": {"lattice_angstrom": [[5.11, 0.0, 0.0], [0.0, 10.84, 0.0], [-0.797, 0.012, 34.405]], "species": ["Al", "Al", "Al", "Al", "Ti", "Ti", "Ti", "Ti", "Ti", "Al", "Ti", "Ti", "Al", "Ti", "Al", "Al", "N", "N", "N", "B", "B", "B", "B", "N", "N", "B", "B", "N", "N", "N", "B", "B", "B", "B", "N", "N", "N", "N", "B", "B", "N", "N", "N", "B", "B", "N", "B", "N", "N", "B", "B", "B", "N", "B", "B", "B", "B", "N", "B", "N", "N", "N", "N", "B", "B", "B", "N", "B", "B", "B", "N", "B", "N", "N", "N", "N", "N", "N", "N", "N", "N", "N", "B", "B", "B", "B", "B", "B", "N", "N", "N", "N", "N", "N", "B", "B", "B", "B", "B", "B", "N", "N", "N", "N", "N", "N", "B", "B", "B", "B", "B", "B", "N", "N", "N", "N", "N", "N", "B", "B", "B", "B", "B", "B", "N", "N", "N", "N", "N", "N", "B", "B", "B", "B", "B", "B", "N", "N", "N", "N", "N", "N", "B", "B", "B", "B", "B", "B", "N", "N", "N", "B", "N", "N", "B", "N", "B", "B", "B", "B", "N", "B", "N", "N", "N", "N", "B", "B", "B", "B", "N", "B", "N", "B", "B", "B", "B", "N", "N", "B", "N", "B", "N", "N", "B", "N", "B", "N", "N", "N", "B", "B", "B", "B", "N", "N", "N", "B", "B", "N", "N", "B", "B", "B", "B", "N", "N", "N", "Al", "Al", "Ti", "Al", "Ti", "Ti", "Al", "Ti", "Ti", "Ti", "Ti", "Ti", "Al", "Al", "Al", "Al", "Al", "Al", "Al", "Al", "Ti", "Ti", "Ti", "Ti", "Al", "Al", "Al", "Al", "Ti", "Ti", "Ti", "Ti"], "cartesian_positions_angstrom": [[3.407, 7.858, -13.797], [3.416, 5.134, -13.799], [3.441, 10.577, -13.687], [3.435, 2.439, -13.69], [0.979, 1.073, -13.732], [0.8, 9.243, -13.685], [0.838, 3.77, -13.713], [0.815, 6.526, -13.735], [2.551, 9.13, -11.558], [5.109, 5.136, -11.479], [2.527, 3.878, -11.486], [2.536, 6.455, -11.454], [5.064, 2.427, -11.442], [2.518, 1.095, -11.342], [5.053, 10.657, -11.304], [0.005, 7.829, -11.233], [2.551, 2.616, -9.642], [2.544, 9.942, -9.6], [0.004, 6.337, -9.554], [1.305, 5.477, -9.549], [3.835, 9.106, -9.524], [3.814, 5.489, -9.544], [1.265, 9.1, -9.519], [-0.004, 9.952, -9.513], [5.107, 2.649, -9.526], [3.845, 1.826, -9.491], [1.256, 1.835, -9.477], [2.557, 6.327, -9.473], [1.283, 4.487, -8.334], [3.827, 4.489, -8.34], [2.552, -0.005, -8.308], [2.552, 3.596, -8.33], [5.109, 3.608, -8.325], [-0.001, 7.242, -8.302], [3.828, 8.14, -8.297], [3.823, 0.883, -8.277], [1.276, 8.14, -8.297], [1.277, 0.88, -8.278], [5.106, 0.0, -8.272], [2.552, 7.255, -8.289], [2.552, 2.705, -7.032], [2.551, 9.934, -7.017], [-0.005, 6.313, -7.027], [3.824, 5.412, -7.03], [1.278, 5.416, -7.036], [5.11, 2.706, -7.016], [3.831, 1.809, -7.011], [-0.003, 9.935, -6.996], [2.554, 6.322, -7.007], [1.274, 9.036, -7.012], [1.276, 1.804, -7.014], [3.83, 9.038, -7.012], [3.829, 4.51, -5.747], [2.553, 3.608, -5.75], [-0.001, 3.609, -5.749], [2.556, 0.0, -5.744], [0.001, 7.223, -5.749], [1.279, 4.512, -5.752], [-0.0, -0.001, -5.734], [3.832, 0.907, -5.734], [1.279, 0.906, -5.736], [3.834, 8.125, -5.743], [1.28, 8.124, -5.743], [2.557, 7.222, -5.738], [3.832, 9.029, -4.471], [3.831, 1.809, -4.466], [2.552, 2.706, -4.466], [1.28, 5.415, -4.473], [3.834, 5.42, -4.472], [1.273, 1.808, -4.467], [-0.004, 2.709, -4.464], [1.278, 9.03, -4.471], [5.114, 6.319, -4.47], [2.556, 9.933, -4.467], [5.11, 9.932, -4.46], [2.555, 6.319, -4.463], [3.832, 4.517, -3.194], [3.832, 8.13, -3.194], [3.832, 0.903, -3.194], [1.278, 4.517, -3.194], [1.278, 8.13, -3.194], [1.278, 0.903, -3.194], [0.0, 7.227, -3.194], [0.0, 0.0, -3.194], [0.0, 3.613, -3.194], [2.555, 7.227, -3.194], [2.555, 0.0, -3.194], [2.555, 3.613, -3.194], [0.0, 6.323, -1.916], [0.0, 9.936, -1.916], [0.0, 2.71, -1.916], [2.555, 6.323, -1.916], [2.555, 9.936, -1.916], [2.555, 2.71, -1.916], [1.278, 9.033, -1.916], [1.278, 1.807, -1.916], [1.278, 5.42, -1.916], [3.832, 9.033, -1.916], [3.832, 1.807, -1.916], [3.832, 5.42, -1.916], [1.278, 8.13, -0.639], [1.278, 0.903, -0.639], [1.278, 4.517, -0.639], [3.832, 8.13, -0.639], [3.832, 0.903, -0.639], [3.832, 4.517, -0.639], [2.555, 0.0, -0.639], [2.555, 3.613, -0.639], [2.555, 7.227, -0.639], [5.11, 0.0, -0.639], [5.11, 3.613, -0.639], [5.11, 7.227, -0.639], [2.555, 9.936, 0.639], [2.555, 2.71, 0.639], [2.555, 6.323, 0.639], [0.0, 9.936, 0.639], [0.0, 2.71, 0.639], [0.0, 6.323, 0.639], [3.832, 1.807, 0.639], [3.832, 5.42, 0.639], [3.832, 9.033, 0.639], [1.278, 1.807, 0.639], [1.278, 5.42, 0.639], [1.278, 9.033, 0.639], [3.832, 0.903, 1.916], [3.832, 4.517, 1.916], [3.832, 8.13, 1.916], [1.278, 0.903, 1.916], [1.278, 4.517, 1.916], [1.278, 8.13, 1.916], [0.0, 3.613, 1.916], [0.0, 7.227, 1.916], [0.0, 0.0, 1.916], [2.555, 3.613, 1.916], [2.555, 7.227, 1.916], [2.555, 0.0, 1.916], [0.0, 2.71, 3.194], [0.0, 6.323, 3.194], [0.0, 9.936, 3.194], [2.555, 2.71, 3.194], [2.555, 6.323, 3.194], [2.555, 9.936, 3.194], [1.278, 5.42, 3.194], [1.278, 9.033, 3.194], [1.278, 1.807, 3.194], [3.832, 5.42, 3.194], [3.832, 9.033, 3.194], [3.832, 1.807, 3.194], [3.832, 0.898, 4.465], [3.832, 4.518, 4.471], [1.277, 0.903, 4.472], [2.553, -0.002, 4.474], [1.281, 8.127, 4.464], [1.276, 4.514, 4.464], [0.002, 7.229, 4.465], [3.834, 8.128, 4.47], [5.108, 3.611, 4.469], [2.556, 3.612, 4.469], [2.558, 7.228, 4.465], [0.001, -0.001, 4.47], [5.11, 6.326, 5.733], [1.278, 5.419, 5.737], [2.553, 6.329, 5.735], [2.552, 2.702, 5.739], [2.558, 9.927, 5.752], [-0.002, 2.703, 5.74], [3.831, 1.8, 5.74], [3.83, 5.424, 5.746], [3.834, 9.024, 5.758], [1.277, 9.027, 5.748], [5.108, 9.93, 5.746], [1.275, 1.798, 5.755], [1.274, 4.521, 7.004], [0.002, 7.228, 7.008], [-0.003, 3.619, 7.009], [2.547, 3.617, 7.008], [2.556, 7.226, 7.013], [3.829, 0.904, 7.013], [1.28, 8.126, 7.017], [5.101, -0.007, 7.029], [3.826, 4.514, 7.019], [2.559, -0.005, 7.032], [3.834, 8.124, 7.043], [1.275, 0.889, 7.034], [3.829, 1.844, 8.289], [5.104, 6.312, 8.278], [1.275, 5.433, 8.274], [2.564, 6.308, 8.282], [-0.004, 2.727, 8.297], [2.553, 2.728, 8.301], [1.273, 1.828, 8.301], [3.835, 5.42, 8.308], [1.275, 9.033, 8.323], [3.833, 9.027, 8.334], [2.554, 9.915, 8.342], [5.104, 9.916, 8.335], [3.826, 0.917, 9.473], [0.021, 7.262, 9.48], [2.544, 7.255, 9.492], [1.28, 8.075, 9.525], [1.276, 4.544, 9.512], [2.571, 0.076, 9.546], [0.008, 3.687, 9.519], [2.546, 3.695, 9.527], [5.077, 0.065, 9.55], [1.27, 0.922, 9.55], [3.838, 4.529, 9.6], [3.838, 8.044, 9.643], [1.268, 2.419, 11.235], [1.33, 5.248, 11.304], [3.866, 6.524, 11.343], [1.319, 7.856, 11.442], [3.847, 1.044, 11.453], [3.855, 9.307, 11.486], [1.273, 10.567, 11.48], [3.832, 3.719, 11.559], [0.453, 1.115, 13.736], [0.47, 3.833, 13.685], [0.433, 9.2, 13.712], [0.291, 6.503, 13.732], [2.945, 7.869, 13.689], [2.939, 5.167, 13.686], [2.963, 10.564, 13.799], [2.972, 2.448, 13.796], [4.536, 7.868, 16.032], [4.568, 10.585, 16.064], [4.564, 2.45, 16.056], [4.533, 5.153, 16.027], [1.971, 9.219, 16.076], [2.052, 1.096, 16.061], [1.962, 3.809, 16.071], [2.0, 6.51, 15.977], [1.017, 7.87, 18.349], [1.047, 10.574, 18.378], [1.045, 2.449, 18.373], [1.013, 5.166, 18.34], [3.619, 9.23, 18.333], [3.581, 1.09, 18.427], [3.609, 3.799, 18.329], [3.529, 6.516, 18.343]]}}], "notes_on_the_results": {"notes": ["the search could add or remove atoms at the chemical potentials given, as if from a reservoir, and the interface energy includes what that gained; had the two crystals been their only source, with pure elements left over, the same cells would give 3.05 J/m², or less if those elements reacted in turn"]}, "run_times": ["structure search with the learned potential PET-MAD, 3 runs (131 to 240 atoms): 582 to 852 s each on 16 vCPUs (Intel Xeon).", "r²SCAN relaxation in our DFT code, 2 runs (202 to 240 atoms): 138 to 350 s each on 16 vCPUs (AMD EPYC).", "r²SCAN single point in our DFT code (202 atoms): 694 s on 16 vCPUs (Intel Xeon).", "r²SCAN single point in our DFT code (240 atoms): 294 s on 16 vCPUs (AMD EPYC)."]}